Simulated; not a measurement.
{"material": "Ni₂Ge on CdSe(000-1)", "family": "semiconductors under one contact", "design": {"semiconductor": "CdSe", "face": "(000-1)", "contact": "Ni2Ge"}, "name": "Ni₂Ge on CdSe(000-1)", "semiconductor": "CdSe", "semiconductor_face": "(000-1)", "contact": "Ni2Ge", "contact_structure": "Co₂Si type", "contact_space_group": "Pnma", "spin": "none, so any magnetic order is left out", "terminating_element": null, "segregated_element": null, "method": "Periodic cells of alternating semiconductor and contact, each with two interfaces and its own orientation of the contact, which takes the strain. The learned potential PET-MAD chose each cell's endings and arrangement. Our DFT code then relaxed all but the semiconductor's middle in r²SCAN (PAW, 480 eV). A barrier joins r²SCAN's Fermi level to the bulk's HSE06 band edges through the electrostatic potential in that middle, with spin–orbit coupling in the valence edge. It is the named face's, and the interface energy is the mean of that face's and the opposite one's. The interface energy is against the bulk semiconductor and the strained contact, whose strain energy is the learned potential's, at the chemical potentials given, which are in the middle of any range that is left free, and against the pure element for any added atoms. That with no reservoir has each cell at the potentials that favour it least, of those that the two crystals allow. A relaxation has settled once its forces are under 0.12 eV/Å and the next step promises under 0.03 eV, or once they are under 0.35 eV/Å and two steps have gained under 0.03 eV.", "check_against_measurements": {"summary": "The calculated electron barriers were compared with 84 published values, for cleanly laid metals and a few silicides on 16 semiconductors, and their difference between two semiconductors under one contact was 0.42 eV off (root mean square), or 0.38 eV without two partly finished cases. Diamond, SiC, GaN and ZnO were then set aside, as their barriers had been 0.6 to 1.2 eV off in separate checks of changing the contact, and on the other eleven it was 0.30 eV off, against 0.58 eV for predicting none, with barriers that were 0.16 eV too low on average, and nearly 0.4 eV on ZnS, ZnTe and CdTe. The difference between two contacts on one III–V crystal was worse than predicting none, and so was that between two nitrides or other such compounds on Si or Ge. On Ge, counting a later comparison, six of the seven contacts that were calculated under 0.35 eV measure 0.49 to 0.60. The ordered alloys, InAs, GaSb, AlSb, AlP, BP, BAs, BeTe, CdSe, the polar faces of CdS, compound contacts on any of these but Si and Ge, hole barriers, interface energies and the effect of changing the face are unchecked.", "properties": {"electron barrier": {"bar": "missed, with an error in a change of 0.42 eV, against a bar of 0.40 and 1.50 for predicting no change, once two partly finished cases are counted", "least_change_taken_as_resolved": "0.45 eV"}}, "failed": {"a barrier's change between two contacts on one III–V crystal": "an error in a change of 0.22 eV, against a bar of 0.40 and 0.17 for predicting no change", "a barrier's change between two nitrides or other such compounds on Si or Ge": "an error in a change of 0.36 eV, against a bar of 0.40 and 0.26 for predicting no change"}}, "notes": ["on this polar face the barrier is rough, as the potential's slope in the semiconductor's middle is followed in a straight line to the face", "every interface is clean and at 0 K; the search lets the outer 3 to 4 Å of each crystal mix, which for a reactive metal can take up most or all of the contact, as that may be only 11 Å thick", "the search is short and can miss the lowest arrangement, and the barriers have no image lowering or band bending", "the k-mesh is shifted to leave out the zone's centre, so states at a band's very edge aren't sampled; a negative barrier means that the Fermi level lies in the band, and its size is rough", "VASP supplied the band edges' small steps from the k-mesh to the true extrema, and the spin–orbit shift", "the search could add or remove outer atoms, so the element that meets the contact needn't be the one that usually ends this face"], "caution": "Some of these results are doubtful; see the notes after them.", "electron_barrier_eV": 0.13, "hole_barrier_eV": 1.29, "hse06_band_gap_eV": 1.41, "interface_energy_J_per_m2": 1.12, "interface_energy_with_no_reservoir_J_per_m2": 1.52, "values_are": "means over the cells", "cells_without_a_result": 0, "barrier_standard_error_eV": 0.08, "barrier_standard_error_is": "from the 0.14 eV by which such a contact's cells usually scatter", "chemical_potentials_against_the_elements_eV": {"Cd": -0.76, "Se": -0.76, "Ni": -0.19, "Ge": -0.39}, "cells": [{"contact_face": "(101)", "contact_strains_percent": [-0.6, -1.3], "area_angstrom2": 65.4, "formula": "Cd28Ge26Ni53Se32", "electron_barrier_eV": 0.03, "hole_barrier_eV": 1.39, "interface_energy_J_per_m2": 1.1, "rough_electron_barrier_at_the_opposite_face_eV": -0.4, "k_mesh": [4, 4, 1], "largest_force_eV_per_angstrom": 0.053, "relaxation_settled": true, "thickest_mixed_layer_angstrom": 0.0, "contact_atoms": 79, "contact_atoms_over_3.6_angstrom_from_the_semiconductors": 56, "structure_from_the_learned_potential": {"lattice_angstrom": [[6.519, 3.764, 0.0], [-4.346, 7.528, 0.0], [-1.638, -4.064, 40.872]], "species": ["Ge", "Ge", "Ni", "Ni", "Ni", "Ni", "Ni", "Ni", "Ge", "Ge", "Ni", "Ni", "Ni", "Ni", "Ge", "Ge", "Ni", "Ni", "Ni", "Ni", "Se", "Se", "Se", "Se", "Cd", "Cd", "Cd", "Cd", "Se", "Se", "Se", "Se", "Cd", "Cd", "Cd", "Cd", "Se", "Se", "Se", "Se", "Cd", "Cd", "Cd", "Cd", "Se", "Se", "Se", "Se", "Cd", "Cd", "Cd", "Cd", "Se", "Se", "Se", "Se", "Cd", "Cd", "Cd", "Cd", "Se", "Se", "Se", "Se", "Cd", "Cd", "Cd", "Cd", "Se", "Se", "Se", "Se", "Cd", "Cd", "Cd", "Cd", "Se", "Se", "Se", "Se", "Ni", "Ni", "Ni", "Ge", "Ge", "Ni", "Ni", "Ni", "Ni", "Ge", "Ge", "Ge", "Ge", "Ni", "Ni", "Ni", "Ni", "Ni", "Ni", "Ge", "Ge", "Ni", "Ni", "Ni", "Ni", "Ge", "Ge", "Ni", "Ni", "Ni", "Ni", "Ni", "Ni", "Ge", "Ge", "Ge", "Ge", "Ni", "Ni", "Ni", "Ni", "Ni", "Ni", "Ge", "Ge", "Ni", "Ni", "Ni", "Ni", "Ge", "Ge", "Ni", "Ni", "Ni", "Ni", "Ni", "Ni", "Ge", "Ge"], "cartesian_positions_angstrom": [[-2.058, 8.125, -15.66], [1.188, 10.0, -15.662], [-2.822, 5.676, -15.437], [0.438, 7.57, -15.436], [1.769, 5.259, -15.079], [-1.494, 3.382, -15.069], [1.128, 2.617, -15.056], [4.378, 4.489, -15.062], [-0.53, 5.474, -14.676], [2.732, 7.354, -14.676], [-3.951, 7.625, -14.315], [-0.697, 9.515, -14.297], [-1.552, 7.251, -13.505], [1.697, 9.118, -13.51], [-0.621, 1.899, -13.47], [2.627, 3.787, -13.452], [0.959, 6.653, -13.16], [-2.315, 4.806, -13.143], [0.325, 4.029, -12.975], [3.597, 5.899, -12.99], [-3.412, 6.678, -12.183], [-0.097, 8.475, -12.134], [1.828, 5.252, -11.506], [-1.492, 3.399, -11.536], [-0.046, 7.688, -9.455], [-2.128, 3.642, -8.901], [-4.177, 7.392, -9.556], [2.118, 3.904, -9.067], [2.179, 8.739, -8.466], [2.113, 1.328, -8.508], [4.5, 4.834, -8.44], [-0.068, 5.203, -8.392], [2.173, 8.782, -5.757], [2.173, 1.255, -5.757], [4.346, 5.018, -5.757], [0.0, 5.018, -5.757], [4.346, 7.528, -4.877], [0.0, 7.528, -4.877], [0.0, 0.0, -4.877], [2.173, 3.764, -4.877], [4.346, 7.528, -2.212], [0.0, 7.528, -2.212], [0.0, 0.0, -2.212], [2.173, 3.764, -2.212], [2.173, 8.782, -1.332], [2.173, 1.255, -1.332], [4.346, 5.018, -1.332], [0.0, 5.018, -1.332], [2.173, 8.782, 1.332], [2.173, 1.255, 1.332], [4.346, 5.018, 1.332], [0.0, 5.018, 1.332], [4.346, 7.528, 2.212], [0.0, 7.528, 2.212], [0.0, 0.0, 2.212], [2.173, 3.764, 2.212], [4.346, 7.528, 4.877], [0.0, 7.528, 4.877], [0.0, 0.0, 4.877], [2.173, 3.764, 4.877], [2.173, 8.782, 5.757], [2.173, 1.255, 5.757], [4.346, 5.018, 5.757], [0.0, 5.018, 5.757], [2.177, 8.768, 8.406], [2.157, 1.259, 8.415], [4.387, 5.01, 8.381], [-0.008, 5.031, 8.415], [2.201, 3.795, 9.251], [-0.012, 7.545, 9.296], [4.349, 7.495, 9.308], [6.512, 3.741, 9.342], [2.228, 3.912, 11.881], [-0.103, 7.598, 11.95], [4.368, 7.426, 11.955], [2.093, 11.185, 11.997], [-0.013, 5.043, 12.685], [2.038, 1.409, 12.707], [2.2, 8.637, 12.889], [4.366, 4.99, 13.3], [0.185, 4.852, 14.97], [1.966, 1.75, 15.062], [2.765, 4.431, 15.24], [-0.099, 9.117, 15.224], [-3.332, 7.191, 15.234], [-0.729, 2.446, 15.292], [2.26, 8.751, 15.288], [5.237, 3.677, 15.313], [-1.044, 7.018, 15.735], [1.554, 6.484, 15.775], [-1.915, 4.511, 15.786], [1.064, 3.36, 16.576], [4.286, 5.279, 16.812], [0.313, 1.0, 17.104], [3.463, 2.83, 17.109], [0.608, 8.044, 17.373], [-2.774, 6.09, 17.39], [3.111, 7.321, 17.41], [-0.145, 5.432, 17.437], [1.454, 10.194, 17.618], [-1.743, 8.21, 17.71], [2.307, 4.888, 17.994], [-0.891, 3.033, 17.996], [1.538, 2.52, 18.82], [4.82, 4.362, 18.933], [1.332, 6.662, 19.158], [-1.943, 4.761, 19.164], [-0.962, 6.848, 19.462], [2.265, 8.79, 19.381], [-0.319, 9.458, 19.428], [-3.545, 7.596, 19.429], [0.357, 4.569, 19.846], [3.611, 6.449, 19.842], [2.841, 3.986, 20.127], [-0.382, 2.123, 20.125], [-1.879, 8.437, 20.945], [1.373, 10.329, 20.926], [0.636, 7.885, 21.236], [-2.659, 5.985, 21.234], [1.28, 2.967, 21.647], [4.537, 4.85, 21.632], [1.96, 5.548, 21.663], [-1.294, 3.664, 21.658], [-0.353, 5.793, 21.867], [2.916, 7.66, 21.884], [3.761, 2.433, 22.17], [0.5, 0.553, 22.167], [-1.354, 7.529, 23.087], [1.898, 9.419, 23.07], [2.752, 4.174, 23.416], [-0.503, 2.294, 23.42], [0.434, 4.431, 23.62], [3.701, 6.303, 23.632], [1.125, 6.995, 23.682], [-2.136, 5.106, 23.661], [1.792, 2.082, 24.025], [5.045, 3.965, 24.024], [-0.052, 9.045, 24.303], [-3.316, 7.156, 24.292]]}, "structure_relaxed_in_r2scan": {"lattice_angstrom": [[6.519, 3.764, 0.0], [-4.346, 7.528, 0.0], [-1.612, -4.113, 40.878]], "species": ["Ge", "Ge", "Ni", "Ni", "Ni", "Ni", "Ni", "Ni", "Ge", "Ge", "Ni", "Ni", "Ni", "Ni", "Ge", "Ge", "Ni", "Ni", "Ni", "Ni", "Se", "Se", "Se", "Se", "Cd", "Cd", "Cd", "Cd", "Se", "Se", "Se", "Se", "Cd", "Cd", "Cd", "Cd", "Se", "Se", "Se", "Se", "Cd", "Cd", "Cd", "Cd", "Se", "Se", "Se", "Se", "Cd", "Cd", "Cd", "Cd", "Se", "Se", "Se", "Se", "Cd", "Cd", "Cd", "Cd", "Se", "Se", "Se", "Se", "Cd", "Cd", "Cd", "Cd", "Se", "Se", "Se", "Se", "Cd", "Cd", "Cd", "Cd", "Se", "Se", "Se", "Se", "Ni", "Ni", "Ni", "Ge", "Ge", "Ni", "Ni", "Ni", "Ni", "Ge", "Ge", "Ge", "Ge", "Ni", "Ni", "Ni", "Ni", "Ni", "Ni", "Ge", "Ge", "Ni", "Ni", "Ni", "Ni", "Ge", "Ge", "Ni", "Ni", "Ni", "Ni", "Ni", "Ni", "Ge", "Ge", "Ge", "Ge", "Ni", "Ni", "Ni", "Ni", "Ni", "Ni", "Ge", "Ge", "Ni", "Ni", "Ni", "Ni", "Ge", "Ge", "Ni", "Ni", "Ni", "Ni", "Ni", "Ni", "Ge", "Ge"], "cartesian_positions_angstrom": [[-2.043, 8.088, -15.626], [1.212, 9.969, -15.639], [-2.803, 5.638, -15.453], [0.464, 7.535, -15.448], [1.743, 5.298, -15.071], [-1.508, 3.419, -15.057], [1.139, 2.592, -15.087], [4.395, 4.466, -15.093], [-0.545, 5.499, -14.591], [2.72, 7.371, -14.588], [-3.946, 7.6, -14.301], [-0.699, 9.511, -14.331], [-1.586, 7.297, -13.436], [1.649, 9.153, -13.454], [-0.622, 1.897, -13.511], [2.628, 3.791, -13.496], [0.927, 6.686, -13.11], [-2.342, 4.836, -13.103], [0.348, 3.987, -12.992], [3.623, 5.862, -13.0], [-3.445, 6.687, -12.144], [-0.131, 8.506, -12.09], [1.846, 5.201, -11.517], [-1.474, 3.366, -11.554], [-0.015, 7.652, -9.477], [-2.155, 3.642, -8.968], [-4.18, 7.427, -9.558], [2.122, 3.883, -9.12], [2.184, 8.754, -8.44], [2.143, 1.327, -8.476], [4.496, 4.837, -8.412], [-0.068, 5.182, -8.377], [2.173, 8.782, -5.757], [2.173, 1.255, -5.757], [4.346, 5.018, -5.757], [0.0, 5.018, -5.757], [4.346, 7.528, -4.877], [0.0, 7.528, -4.877], [0.0, 0.0, -4.877], [2.173, 3.764, -4.877], [4.346, 7.528, -2.212], [0.0, 7.528, -2.212], [0.0, 0.0, -2.212], [2.173, 3.764, -2.212], [2.173, 8.782, -1.332], [2.173, 1.255, -1.332], [4.346, 5.018, -1.332], [0.0, 5.018, -1.332], [2.173, 8.782, 1.332], [2.173, 1.255, 1.332], [4.346, 5.018, 1.332], [0.0, 5.018, 1.332], [4.346, 7.528, 2.212], [0.0, 7.528, 2.212], [0.0, 0.0, 2.212], [2.173, 3.764, 2.212], [4.346, 7.528, 4.877], [0.0, 7.528, 4.877], [0.0, 0.0, 4.877], [2.173, 3.764, 4.877], [2.173, 8.782, 5.757], [2.173, 1.255, 5.757], [4.346, 5.018, 5.757], [0.0, 5.018, 5.757], [2.178, 8.761, 8.431], [2.157, 1.258, 8.438], [4.395, 5.006, 8.397], [-0.008, 5.036, 8.435], [2.202, 3.797, 9.227], [-0.016, 7.543, 9.296], [4.356, 7.492, 9.294], [6.517, 3.734, 9.338], [2.239, 3.932, 11.884], [-0.135, 7.595, 11.985], [4.381, 7.379, 11.968], [2.085, 11.16, 12.024], [-0.016, 5.029, 12.662], [2.016, 1.433, 12.688], [2.21, 8.597, 12.848], [4.368, 4.962, 13.271], [0.173, 4.874, 14.96], [1.959, 1.757, 15.084], [2.749, 4.445, 15.245], [-0.098, 9.134, 15.204], [-3.34, 7.19, 15.216], [-0.729, 2.471, 15.298], [2.258, 8.746, 15.29], [5.23, 3.697, 15.292], [-1.071, 7.068, 15.756], [1.527, 6.497, 15.79], [-1.914, 4.545, 15.8], [1.062, 3.366, 16.575], [4.292, 5.277, 16.799], [0.321, 0.966, 17.102], [3.492, 2.813, 17.107], [0.602, 8.071, 17.366], [-2.784, 6.113, 17.391], [3.12, 7.313, 17.401], [-0.142, 5.43, 17.406], [1.456, 10.198, 17.663], [-1.751, 8.229, 17.743], [2.312, 4.888, 17.968], [-0.889, 3.031, 17.971], [1.529, 2.541, 18.831], [4.802, 4.394, 18.938], [1.331, 6.667, 19.116], [-1.941, 4.764, 19.126], [-0.96, 6.848, 19.456], [2.269, 8.789, 19.399], [-0.334, 9.488, 19.458], [-3.56, 7.629, 19.458], [0.335, 4.617, 19.868], [3.579, 6.508, 19.888], [2.821, 4.025, 20.112], [-0.404, 2.159, 20.113], [-1.859, 8.403, 20.955], [1.391, 10.304, 20.931], [0.666, 7.832, 21.236], [-2.627, 5.936, 21.233], [1.302, 2.93, 21.617], [4.556, 4.822, 21.616], [1.961, 5.545, 21.68], [-1.29, 3.664, 21.676], [-0.349, 5.787, 21.905], [2.921, 7.654, 21.93], [3.774, 2.415, 22.14], [0.509, 0.533, 22.142], [-1.352, 7.524, 23.109], [1.898, 9.416, 23.086], [2.769, 4.146, 23.387], [-0.486, 2.268, 23.392], [0.451, 4.403, 23.61], [3.717, 6.276, 23.635], [1.125, 7.002, 23.739], [-2.145, 5.115, 23.721], [1.783, 2.099, 24.074], [5.04, 3.978, 24.059], [-0.069, 9.07, 24.281], [-3.331, 7.178, 24.28]]}}, {"contact_face": "(001)", "contact_strains_percent": [-0.5, -0.6], "area_angstrom2": 114.5, "formula": "Cd49Ge54Ni112Se55", "electron_barrier_eV": 0.17, "hole_barrier_eV": 1.25, "interface_energy_J_per_m2": 1.13, "rough_electron_barrier_at_the_opposite_face_eV": -0.29, "depth_of_the_deepest_atom_whose_bonding_differs_from_the_bulks_angstrom": 4.0, "k_mesh": [4, 2, 1], "largest_force_eV_per_angstrom": 0.075, "relaxation_settled": true, "thickest_mixed_layer_angstrom": 0.0, "contact_atoms": 166, "contact_atoms_over_3.6_angstrom_from_the_semiconductors": 128, "structure_from_the_learned_potential": {"lattice_angstrom": [[6.519, 3.764, 0.0], [-10.865, 11.292, 0.0], [-3.868, 3.574, 43.625]], "species": ["Ni", "Ni", "Ni", "Ni", "Ni", "Ni", "Ge", "Ge", "Ge", "Ge", "Ge", "Ge", "Ni", "Ni", "Ni", "Ni", "Ni", "Ni", "Ni", "Ni", "Ni", "Ni", "Ni", "Ni", "Ge", "Ge", "Ge", "Ge", "Ge", "Ge", "Ni", "Ni", "Ni", "Ni", "Ni", "Ni", "Ni", "Se", "Se", "Se", "Se", "Se", "Se", "Cd", "Cd", "Cd", "Cd", "Cd", "Cd", "Cd", "Se", "Se", "Se", "Se", "Se", "Se", "Se", "Cd", "Cd", "Cd", "Cd", "Cd", "Cd", "Cd", "Se", "Se", "Se", "Se", "Se", "Se", "Se", "Cd", "Cd", "Cd", "Cd", "Cd", "Cd", "Cd", "Se", "Se", "Se", "Se", "Se", "Se", "Se", "Cd", "Cd", "Cd", "Cd", "Cd", "Cd", "Cd", "Se", "Se", "Se", "Se", "Se", "Se", "Se", "Cd", "Cd", "Cd", "Cd", "Cd", "Cd", "Cd", "Se", "Se", "Se", "Se", "Se", "Se", "Se", "Cd", "Cd", "Cd", "Cd", "Cd", "Cd", "Cd", "Se", "Se", "Se", "Se", "Se", "Se", "Se", "Cd", "Cd", "Cd", "Cd", "Cd", "Cd", "Cd", "Se", "Se", "Se", "Se", "Se", "Se", "Se", "Ni", "Ni", "Ni", "Ni", "Ni", "Ni", "Ni", "Ni", "Ni", "Ge", "Ge", "Ge", "Ge", "Ge", "Ge", "Ni", "Ni", "Ni", "Ni", "Ni", "Ni", "Ni", "Ni", "Ni", "Ni", "Ni", "Ni", "Ge", "Ge", "Ge", "Ge", "Ge", "Ge", "Ni", "Ni", "Ni", "Ni", "Ni", "Ni", "Ni", "Ni", "Ni", "Ni", "Ni", "Ni", "Ge", "Ge", "Ge", "Ge", "Ge", "Ge", "Ni", "Ni", "Ni", "Ni", "Ni", "Ni", "Ni", "Ni", "Ni", "Ni", "Ni", "Ni", "Ge", "Ge", "Ge", "Ge", "Ge", "Ge", "Ni", "Ni", "Ni", "Ni", "Ni", "Ni", "Ni", "Ni", "Ni", "Ni", "Ni", "Ni", "Ge", "Ge", "Ge", "Ge", "Ge", "Ge", "Ni", "Ni", "Ni", "Ni", "Ni", "Ni", "Ni", "Ni", "Ni", "Ni", "Ni", "Ni", "Ge", "Ge", "Ge", "Ge", "Ge", "Ge", "Ni", "Ni", "Ni", "Ni", "Ni", "Ni", "Ni", "Ni", "Ni", "Ni", "Ni", "Ni", "Ge", "Ge", "Ge", "Ge", "Ge", "Ge", "Ni", "Ni", "Ni", "Ni", "Ni", "Ni"], "cartesian_positions_angstrom": [[0.356, 3.928, -15.779], [-7.989, 10.864, -15.705], [3.596, 5.826, -15.756], [-5.467, 6.487, -15.718], [-4.722, 12.741, -15.713], [-2.199, 8.381, -15.723], [-1.025, 6.335, -15.382], [1.528, 1.895, -15.353], [-4.289, 4.438, -15.34], [-3.547, 10.7, -15.304], [-6.814, 8.832, -15.288], [4.784, 3.801, -15.327], [-1.988, 4.242, -14.682], [-7.051, 13.027, -14.581], [-4.523, 8.618, -14.568], [-10.321, 11.126, -14.554], [1.249, 6.106, -14.634], [-1.249, 10.502, -14.529], [-0.772, 2.016, -14.124], [-3.187, 6.474, -14.083], [-2.501, 12.761, -13.961], [-0.054, 8.283, -13.982], [-5.864, 10.818, -13.928], [2.6, 3.967, -13.959], [0.339, 4.064, -13.432], [-8.146, 11.125, -13.351], [3.397, 6.08, -13.418], [-4.802, 12.876, -13.351], [-2.332, 8.559, -13.363], [-5.446, 6.528, -13.351], [-0.863, 5.97, -13.037], [-6.572, 8.448, -12.958], [1.541, 1.794, -12.97], [-3.465, 10.544, -12.941], [-4.155, 4.413, -12.929], [4.99, 3.562, -12.954], [-1.585, 3.506, -12.161], [0.497, 7.37, -11.833], [-1.98, 11.861, -11.797], [3.074, 3.04, -11.777], [-5.371, 9.993, -11.721], [-0.409, 1.456, -11.712], [-2.614, 5.527, -11.621], [-2.041, 3.691, -9.526], [-6.497, 11.304, -9.619], [2.175, 3.773, -9.331], [-2.231, 11.412, -9.141], [0.024, 7.555, -9.198], [-0.02, 0.128, -9.148], [-4.369, 7.483, -8.848], [2.264, 1.225, -8.489], [-6.529, 8.848, -8.402], [-4.45, 12.627, -8.475], [-4.254, 4.938, -8.415], [-2.167, 8.844, -8.481], [4.289, 5.073, -8.4], [0.027, 5.012, -8.447], [2.173, 1.255, -5.757], [-6.519, 8.782, -5.757], [-4.346, 12.546, -5.757], [-4.346, 5.018, -5.757], [-2.173, 8.782, -5.757], [4.346, 5.018, -5.757], [0.0, 5.018, -5.757], [-6.519, 11.292, -4.877], [-4.346, 7.528, -4.877], [-2.173, 11.292, -4.877], [-2.173, 3.764, -4.877], [0.0, 7.528, -4.877], [0.0, 0.0, -4.877], [2.173, 3.764, -4.877], [-6.519, 11.292, -2.212], [-4.346, 7.528, -2.212], [-2.173, 11.292, -2.212], [-2.173, 3.764, -2.212], [0.0, 7.528, -2.212], [0.0, 0.0, -2.212], [2.173, 3.764, -2.212], [2.173, 1.255, -1.332], [-6.519, 8.782, -1.332], [-4.346, 12.546, -1.332], [-4.346, 5.018, -1.332], [-2.173, 8.782, -1.332], [4.346, 5.018, -1.332], [0.0, 5.018, -1.332], [2.173, 1.255, 1.332], [-6.519, 8.782, 1.332], [-4.346, 12.546, 1.332], [-4.346, 5.018, 1.332], [-2.173, 8.782, 1.332], [4.346, 5.018, 1.332], [0.0, 5.018, 1.332], [-6.519, 11.292, 2.212], [-4.346, 7.528, 2.212], [-2.173, 11.292, 2.212], [-2.173, 3.764, 2.212], [0.0, 7.528, 2.212], [0.0, 0.0, 2.212], [2.173, 3.764, 2.212], [-6.519, 11.292, 4.877], [-4.346, 7.528, 4.877], [-2.173, 11.292, 4.877], [-2.173, 3.764, 4.877], [0.0, 7.528, 4.877], [0.0, 0.0, 4.877], [2.173, 3.764, 4.877], [2.173, 1.255, 5.757], [-6.519, 8.782, 5.757], [-4.346, 12.546, 5.757], [-4.346, 5.018, 5.757], [-2.173, 8.782, 5.757], [4.346, 5.018, 5.757], [0.0, 5.018, 5.757], [2.169, 1.236, 8.413], [-6.519, 8.734, 8.418], [-4.318, 12.513, 8.411], [-4.321, 5.084, 8.403], [-2.224, 8.782, 8.417], [4.365, 5.025, 8.398], [-0.01, 5.014, 8.415], [0.012, 7.56, 9.182], [2.186, 3.767, 9.235], [-6.514, 11.269, 9.264], [-4.352, 15.024, 9.294], [-2.193, 3.763, 9.298], [-2.164, 11.262, 9.37], [-4.364, 7.544, 9.427], [0.091, 7.65, 11.797], [2.239, 3.929, 11.874], [-6.505, 11.475, 11.894], [-4.319, 14.975, 11.951], [-2.182, 3.736, 11.96], [-2.141, 11.114, 12.048], [-4.379, 7.526, 12.134], [-0.01, 5.117, 12.58], [2.123, 1.395, 12.657], [-4.268, 12.459, 12.864], [-6.665, 8.947, 12.901], [4.428, 4.994, 12.889], [-2.077, 8.607, 12.931], [-4.327, 4.991, 12.974], [-0.126, 5.398, 14.831], [-5.921, 7.976, 14.827], [-8.485, 12.356, 14.877], [-7.177, 10.086, 15.122], [-1.412, 7.654, 15.101], [-4.685, 5.75, 15.168], [-4.0, 12.102, 15.174], [4.359, 5.156, 15.22], [1.168, 3.173, 15.236], [-0.427, 9.7, 15.65], [-9.446, 10.315, 15.679], [-6.242, 12.167, 15.695], [2.102, 5.268, 15.696], [-1.116, 3.398, 15.712], [-3.673, 7.792, 15.688], [0.948, 7.304, 16.118], [-2.308, 5.433, 16.117], [-1.594, 11.706, 16.131], [-4.84, 9.829, 16.134], [3.496, 2.907, 16.174], [0.225, 1.022, 16.172], [-2.349, 9.277, 16.979], [3.449, 6.74, 17.006], [-4.882, 13.651, 17.016], [-5.567, 7.296, 17.1], [-8.104, 11.69, 17.14], [0.191, 4.866, 17.144], [-0.984, 6.899, 17.326], [-3.516, 11.286, 17.362], [-6.755, 9.368, 17.378], [-4.233, 4.993, 17.383], [4.821, 4.366, 17.415], [1.581, 2.45, 17.426], [-0.708, 2.665, 18.173], [-3.224, 7.062, 18.147], [-5.77, 11.442, 18.171], [2.544, 4.54, 18.172], [-0.004, 8.92, 18.144], [-9.044, 9.552, 18.17], [-1.999, 4.84, 18.658], [-4.5, 9.239, 18.656], [3.829, 2.341, 18.704], [1.304, 6.744, 18.661], [-1.257, 11.112, 18.654], [0.551, 0.449, 18.702], [3.564, 6.546, 19.39], [-5.497, 7.185, 19.426], [-8.025, 11.563, 19.461], [0.297, 4.675, 19.45], [-2.224, 9.044, 19.364], [-4.761, 13.437, 19.395], [-4.324, 5.154, 19.751], [-6.844, 9.519, 19.749], [1.475, 2.635, 19.785], [-1.045, 7.004, 19.722], [-3.589, 11.408, 19.74], [4.732, 4.524, 19.78], [-1.02, 3.174, 20.685], [-3.532, 7.566, 20.656], [-6.069, 11.963, 20.683], [2.258, 5.066, 20.684], [-0.29, 9.438, 20.655], [-9.349, 10.069, 20.683], [-2.368, 5.531, 21.006], [-4.903, 9.926, 21.009], [3.423, 3.031, 21.045], [0.891, 7.413, 21.008], [-1.648, 11.804, 21.007], [0.16, 1.147, 21.046], [-3.354, 3.472, 21.771], [-5.89, 7.865, 21.758], [-8.425, 12.256, 21.786], [-0.094, 5.355, 21.778], [-2.628, 9.743, 21.737], [-5.164, 14.136, 21.773], [-4.623, 5.665, 22.277], [-7.157, 10.056, 22.277], [1.175, 3.152, 22.313], [-1.361, 7.545, 22.269], [-3.897, 11.937, 22.28], [4.436, 5.035, 22.312], [-1.104, 3.338, 23.045], [-3.641, 7.734, 23.011], [-6.173, 12.12, 23.04], [2.158, 5.218, 23.045], [-0.385, 9.614, 23.012], [-9.433, 10.236, 23.041], [-2.279, 5.377, 23.374], [-4.817, 9.771, 23.379], [3.517, 2.863, 23.412], [0.977, 7.253, 23.377], [-1.562, 11.652, 23.376], [0.258, 0.98, 23.414], [3.475, 6.699, 24.296], [-5.591, 7.344, 24.266], [-8.12, 11.726, 24.299], [0.216, 4.819, 24.295], [-2.332, 9.227, 24.264], [-4.859, 13.607, 24.298], [-4.217, 4.964, 24.637], [-6.76, 9.369, 24.644], [1.577, 2.46, 24.691], [-0.956, 6.846, 24.65], [-3.499, 11.251, 24.656], [4.838, 4.342, 24.689], [-0.701, 2.641, 25.395], [-3.235, 7.03, 25.341], [-5.772, 11.426, 25.384], [2.56, 4.524, 25.395], [0.022, 8.911, 25.346], [-9.036, 9.547, 25.388], [-1.968, 4.836, 25.899], [-4.501, 9.231, 25.907], [3.814, 2.337, 25.941], [1.29, 6.718, 25.916], [-1.259, 11.105, 25.902], [0.564, 0.462, 25.954], [3.569, 6.542, 26.664], [-5.49, 7.151, 26.619], [-8.02, 11.556, 26.665], [0.307, 4.657, 26.663], [-2.218, 9.026, 26.62], [-4.774, 13.462, 26.669], [-4.311, 5.12, 27.008], [-6.861, 9.514, 27.011], [1.476, 2.636, 27.086], [-1.042, 6.995, 27.045], [-3.592, 11.432, 27.037], [4.741, 4.509, 27.081]]}, "structure_relaxed_in_r2scan": {"lattice_angstrom": [[6.519, 3.764, 0.0], [-10.865, 11.292, 0.0], [-3.886, 3.605, 43.605]], "species": ["Ni", "Ni", "Ni", "Ni", "Ni", "Ni", "Ge", "Ge", "Ge", "Ge", "Ge", "Ge", "Ni", "Ni", "Ni", "Ni", "Ni", "Ni", "Ni", "Ni", "Ni", "Ni", "Ni", "Ni", "Ge", "Ge", "Ge", "Ge", "Ge", "Ge", "Ni", "Ni", "Ni", "Ni", "Ni", "Ni", "Ni", "Se", "Se", "Se", "Se", "Se", "Se", "Cd", "Cd", "Cd", "Cd", "Cd", "Cd", "Cd", "Se", "Se", "Se", "Se", "Se", "Se", "Se", "Cd", "Cd", "Cd", "Cd", "Cd", "Cd", "Cd", "Se", "Se", "Se", "Se", "Se", "Se", "Se", "Cd", "Cd", "Cd", "Cd", "Cd", "Cd", "Cd", "Se", "Se", "Se", "Se", "Se", "Se", "Se", "Cd", "Cd", "Cd", "Cd", "Cd", "Cd", "Cd", "Se", "Se", "Se", "Se", "Se", "Se", "Se", "Cd", "Cd", "Cd", "Cd", "Cd", "Cd", "Cd", "Se", "Se", "Se", "Se", "Se", "Se", "Se", "Cd", "Cd", "Cd", "Cd", "Cd", "Cd", "Cd", "Se", "Se", "Se", "Se", "Se", "Se", "Se", "Cd", "Cd", "Cd", "Cd", "Cd", "Cd", "Cd", "Se", "Se", "Se", "Se", "Se", "Se", "Se", "Ni", "Ni", "Ni", "Ni", "Ni", "Ni", "Ni", "Ni", "Ni", "Ge", "Ge", "Ge", "Ge", "Ge", "Ge", "Ni", "Ni", "Ni", "Ni", "Ni", "Ni", "Ni", "Ni", "Ni", "Ni", "Ni", "Ni", "Ge", "Ge", "Ge", "Ge", "Ge", "Ge", "Ni", "Ni", "Ni", "Ni", "Ni", "Ni", "Ni", "Ni", "Ni", "Ni", "Ni", "Ni", "Ge", "Ge", "Ge", "Ge", "Ge", "Ge", "Ni", "Ni", "Ni", "Ni", "Ni", "Ni", "Ni", "Ni", "Ni", "Ni", "Ni", "Ni", "Ge", "Ge", "Ge", "Ge", "Ge", "Ge", "Ni", "Ni", "Ni", "Ni", "Ni", "Ni", "Ni", "Ni", "Ni", "Ni", "Ni", "Ni", "Ge", "Ge", "Ge", "Ge", "Ge", "Ge", "Ni", "Ni", "Ni", "Ni", "Ni", "Ni", "Ni", "Ni", "Ni", "Ni", "Ni", "Ni", "Ge", "Ge", "Ge", "Ge", "Ge", "Ge", "Ni", "Ni", "Ni", "Ni", "Ni", "Ni", "Ni", "Ni", "Ni", "Ni", "Ni", "Ni", "Ge", "Ge", "Ge", "Ge", "Ge", "Ge", "Ni", "Ni", "Ni", "Ni", "Ni", "Ni"], "cartesian_positions_angstrom": [[0.36, 3.906, -15.789], [-7.991, 10.858, -15.712], [3.603, 5.824, -15.75], [-5.46, 6.493, -15.728], [-4.71, 12.74, -15.738], [-2.2, 8.384, -15.724], [-1.031, 6.351, -15.349], [1.531, 1.892, -15.333], [-4.3, 4.444, -15.297], [-3.545, 10.701, -15.292], [-6.808, 8.838, -15.287], [4.781, 3.807, -15.312], [-1.985, 4.235, -14.71], [-7.039, 13.018, -14.626], [-4.516, 8.606, -14.573], [-10.323, 11.12, -14.585], [1.252, 6.072, -14.682], [-1.234, 10.496, -14.559], [-0.773, 2.011, -14.085], [-3.18, 6.489, -14.017], [-2.499, 12.776, -13.932], [-0.044, 8.262, -13.911], [-5.869, 10.812, -13.898], [2.62, 3.95, -13.897], [0.347, 4.056, -13.446], [-8.151, 11.143, -13.352], [3.374, 6.088, -13.418], [-4.805, 12.871, -13.378], [-2.322, 8.585, -13.354], [-5.451, 6.517, -13.357], [-0.85, 5.934, -13.039], [-6.558, 8.437, -12.978], [1.528, 1.797, -12.961], [-3.477, 10.548, -12.95], [-4.14, 4.425, -12.909], [5.004, 3.546, -12.951], [-1.601, 3.517, -12.165], [0.536, 7.298, -11.811], [-1.961, 11.835, -11.815], [3.106, 2.981, -11.76], [-5.385, 9.999, -11.718], [-0.423, 1.461, -11.697], [-2.609, 5.553, -11.62], [-2.039, 3.689, -9.546], [-6.514, 11.322, -9.636], [2.159, 3.795, -9.367], [-2.238, 11.419, -9.159], [-0.017, 7.575, -9.226], [-0.022, 0.141, -9.176], [-4.383, 7.472, -8.881], [2.258, 1.236, -8.468], [-6.529, 8.851, -8.39], [-4.453, 12.644, -8.469], [-4.268, 4.938, -8.403], [-2.198, 8.856, -8.448], [4.283, 5.074, -8.381], [0.021, 5.025, -8.43], [2.173, 1.255, -5.757], [-6.519, 8.782, -5.757], [-4.346, 12.546, -5.757], [-4.346, 5.018, -5.757], [-2.173, 8.782, -5.757], [4.346, 5.018, -5.757], [0.0, 5.018, -5.757], [-6.519, 11.292, -4.877], [-4.346, 7.528, -4.877], [-2.173, 11.292, -4.877], [-2.173, 3.764, -4.877], [0.0, 7.528, -4.877], [0.0, 0.0, -4.877], [2.173, 3.764, -4.877], [-6.519, 11.292, -2.212], [-4.346, 7.528, -2.212], [-2.173, 11.292, -2.212], [-2.173, 3.764, -2.212], [0.0, 7.528, -2.212], [0.0, 0.0, -2.212], [2.173, 3.764, -2.212], [2.173, 1.255, -1.332], [-6.519, 8.782, -1.332], [-4.346, 12.546, -1.332], [-4.346, 5.018, -1.332], [-2.173, 8.782, -1.332], [4.346, 5.018, -1.332], [0.0, 5.018, -1.332], [2.173, 1.255, 1.332], [-6.519, 8.782, 1.332], [-4.346, 12.546, 1.332], [-4.346, 5.018, 1.332], [-2.173, 8.782, 1.332], [4.346, 5.018, 1.332], [0.0, 5.018, 1.332], [-6.519, 11.292, 2.212], [-4.346, 7.528, 2.212], [-2.173, 11.292, 2.212], [-2.173, 3.764, 2.212], [0.0, 7.528, 2.212], [0.0, 0.0, 2.212], [2.173, 3.764, 2.212], [-6.519, 11.292, 4.877], [-4.346, 7.528, 4.877], [-2.173, 11.292, 4.877], [-2.173, 3.764, 4.877], [0.0, 7.528, 4.877], [0.0, 0.0, 4.877], [2.173, 3.764, 4.877], [2.173, 1.255, 5.757], [-6.519, 8.782, 5.757], [-4.346, 12.546, 5.757], [-4.346, 5.018, 5.757], [-2.173, 8.782, 5.757], [4.346, 5.018, 5.757], [0.0, 5.018, 5.757], [2.169, 1.234, 8.428], [-6.519, 8.721, 8.433], [-4.303, 12.514, 8.426], [-4.32, 5.085, 8.42], [-2.223, 8.787, 8.433], [4.371, 5.03, 8.41], [-0.011, 5.016, 8.431], [0.013, 7.56, 9.179], [2.191, 3.767, 9.211], [-6.504, 11.263, 9.234], [-4.349, 15.023, 9.29], [-2.19, 3.765, 9.297], [-2.158, 11.26, 9.388], [-4.36, 7.546, 9.43], [0.111, 7.628, 11.815], [2.267, 3.894, 11.866], [-6.473, 11.465, 11.872], [-4.314, 14.982, 11.971], [-2.196, 3.749, 11.983], [-2.119, 11.111, 12.099], [-4.394, 7.541, 12.163], [0.022, 5.079, 12.553], [2.157, 1.366, 12.62], [-4.254, 12.465, 12.869], [-6.671, 8.983, 12.936], [4.429, 5.007, 12.882], [-2.055, 8.588, 12.938], [-4.328, 5.015, 12.976], [-0.116, 5.376, 14.795], [-5.897, 7.939, 14.796], [-8.489, 12.347, 14.853], [-7.168, 10.057, 15.148], [-1.404, 7.627, 15.101], [-4.669, 5.72, 15.202], [-3.994, 12.079, 15.173], [4.369, 5.138, 15.212], [1.168, 3.15, 15.253], [-0.426, 9.667, 15.672], [-9.458, 10.309, 15.671], [-6.242, 12.169, 15.68], [2.105, 5.253, 15.691], [-1.116, 3.394, 15.704], [-3.656, 7.776, 15.715], [0.927, 7.272, 16.138], [-2.278, 5.429, 16.146], [-1.572, 11.686, 16.138], [-4.842, 9.797, 16.148], [3.488, 2.895, 16.175], [0.234, 1.013, 16.18], [-2.345, 9.263, 17.004], [3.445, 6.736, 16.993], [-4.885, 13.64, 17.012], [-5.578, 7.305, 17.101], [-8.114, 11.697, 17.125], [0.174, 4.887, 17.14], [-0.992, 6.906, 17.378], [-3.508, 11.265, 17.366], [-6.76, 9.368, 17.412], [-4.226, 4.974, 17.404], [4.825, 4.351, 17.416], [1.576, 2.454, 17.442], [-0.722, 2.664, 18.14], [-3.238, 7.055, 18.14], [-5.763, 11.441, 18.137], [2.544, 4.551, 18.138], [0.002, 8.926, 18.133], [-9.054, 9.542, 18.135], [-1.995, 4.842, 18.702], [-4.51, 9.238, 18.694], [3.821, 2.342, 18.724], [1.297, 6.745, 18.702], [-1.251, 11.122, 18.692], [0.557, 0.456, 18.725], [3.57, 6.533, 19.367], [-5.488, 7.17, 19.422], [-8.017, 11.553, 19.438], [0.303, 4.666, 19.435], [-2.227, 9.048, 19.366], [-4.76, 13.435, 19.374], [-4.323, 5.147, 19.77], [-6.848, 9.524, 19.774], [1.473, 2.639, 19.792], [-1.055, 7.017, 19.757], [-3.59, 11.411, 19.75], [4.735, 4.517, 19.778], [-1.033, 3.192, 20.673], [-3.543, 7.586, 20.661], [-6.078, 11.979, 20.672], [2.248, 5.083, 20.674], [-0.304, 9.459, 20.659], [-9.357, 10.086, 20.67], [-2.387, 5.557, 21.022], [-4.919, 9.955, 21.026], [3.408, 3.057, 21.047], [0.874, 7.441, 21.024], [-1.667, 11.832, 21.025], [0.143, 1.175, 21.048], [-3.371, 3.499, 21.727], [-5.906, 7.893, 21.724], [-8.441, 12.282, 21.735], [-0.111, 5.381, 21.735], [-2.647, 9.775, 21.714], [-5.18, 14.165, 21.727], [-4.637, 5.691, 22.326], [-7.172, 10.081, 22.329], [1.162, 3.18, 22.341], [-1.377, 7.57, 22.319], [-3.908, 11.964, 22.328], [4.423, 5.058, 22.343], [-1.118, 3.362, 23.023], [-3.663, 7.767, 23.001], [-6.188, 12.149, 23.018], [2.141, 5.248, 23.02], [-0.401, 9.642, 23.002], [-9.452, 10.27, 23.019], [-2.283, 5.384, 23.38], [-4.83, 9.792, 23.393], [3.508, 2.876, 23.41], [0.968, 7.268, 23.384], [-1.566, 11.667, 23.392], [0.25, 1.0, 23.411], [3.476, 6.697, 24.272], [-5.59, 7.334, 24.259], [-8.112, 11.718, 24.279], [0.217, 4.82, 24.276], [-2.329, 9.224, 24.25], [-4.856, 13.602, 24.278], [-4.208, 4.948, 24.648], [-6.748, 9.35, 24.674], [1.586, 2.446, 24.69], [-0.95, 6.834, 24.662], [-3.488, 11.235, 24.675], [4.848, 4.328, 24.688], [-0.695, 2.633, 25.345], [-3.231, 7.021, 25.297], [-5.766, 11.419, 25.346], [2.569, 4.513, 25.338], [0.027, 8.902, 25.314], [-9.031, 9.541, 25.342], [-1.96, 4.824, 25.927], [-4.497, 9.219, 25.95], [3.823, 2.326, 25.96], [1.3, 6.707, 25.944], [-1.251, 11.096, 25.953], [0.574, 0.455, 25.968], [3.58, 6.531, 26.626], [-5.482, 7.139, 26.597], [-8.018, 11.559, 26.637], [0.31, 4.652, 26.634], [-2.212, 9.012, 26.592], [-4.769, 13.462, 26.644], [-4.306, 5.114, 27.006], [-6.87, 9.524, 27.037], [1.482, 2.646, 27.074], [-1.04, 6.994, 27.041], [-3.594, 11.443, 27.041], [4.746, 4.504, 27.072]]}}, {"contact_face": "(001)", "contact_strains_percent": [6.6, -0.6], "area_angstrom2": 81.8, "formula": "Cd35Ge40Ni83Se40", "electron_barrier_eV": 0.18, "hole_barrier_eV": 1.23, "interface_energy_J_per_m2": 1.13, "rough_electron_barrier_at_the_opposite_face_eV": -0.3, "k_mesh": [4, 4, 1], "largest_force_eV_per_angstrom": 0.053, "relaxation_settled": true, "thickest_mixed_layer_angstrom": 0.0, "contact_atoms": 123, "contact_atoms_over_3.6_angstrom_from_the_semiconductors": 99, "structure_from_the_learned_potential": {"lattice_angstrom": [[6.519, 3.764, 0.0], [-8.692, 7.528, 0.0], [1.106, -5.127, 45.024]], "species": ["Ni", "Ni", "Ni", "Ni", "Ge", "Ge", "Ge", "Ge", "Ni", "Ni", "Ni", "Ni", "Ni", "Ni", "Ni", "Ni", "Ge", "Ge", "Ge", "Ge", "Ni", "Ni", "Ni", "Ni", "Se", "Se", "Se", "Se", "Cd", "Cd", "Cd", "Cd", "Cd", "Se", "Se", "Se", "Se", "Se", "Cd", "Cd", "Cd", "Cd", "Cd", "Se", "Se", "Se", "Se", "Se", "Cd", "Cd", "Cd", "Cd", "Cd", "Se", "Se", "Se", "Se", "Se", "Cd", "Cd", "Cd", "Cd", "Cd", "Se", "Se", "Se", "Se", "Se", "Cd", "Cd", "Cd", "Cd", "Cd", "Se", "Se", "Se", "Se", "Se", "Cd", "Cd", "Cd", "Cd", "Cd", "Se", "Se", "Se", "Se", "Se", "Cd", "Cd", "Cd", "Cd", "Cd", "Se", "Se", "Se", "Se", "Se", "Se", "Ni", "Ni", "Ni", "Ni", "Ni", "Ni", "Ge", "Ge", "Ge", "Ni", "Ge", "Ni", "Ni", "Ni", "Ni", "Ni", "Ni", "Ni", "Ni", "Ge", "Ge", "Ge", "Ge", "Ni", "Ni", "Ni", "Ni", "Ni", "Ni", "Ni", "Ni", "Ge", "Ge", "Ge", "Ge", "Ni", "Ni", "Ni", "Ni", "Ni", "Ni", "Ni", "Ni", "Ge", "Ge", "Ge", "Ge", "Ni", "Ni", "Ni", "Ni", "Ni", "Ni", "Ni", "Ni", "Ge", "Ge", "Ge", "Ge", "Ni", "Ni", "Ni", "Ni", "Ni", "Ni", "Ni", "Ni", "Ge", "Ge", "Ge", "Ge", "Ni", "Ni", "Ni", "Ni", "Ni", "Ni", "Ni", "Ni", "Ge", "Ge", "Ge", "Ge", "Ni", "Ni", "Ni", "Ni", "Ni", "Ni", "Ni", "Ni", "Ge", "Ge", "Ge", "Ge", "Ni", "Ni", "Ni", "Ni"], "cartesian_positions_angstrom": [[-0.048, 8.544, -15.661], [2.66, 3.85, -15.654], [-3.322, 6.66, -15.655], [-0.597, 1.95, -15.638], [0.285, 4.163, -14.997], [3.572, 6.052, -14.992], [-5.657, 6.957, -14.989], [-2.384, 8.798, -14.954], [5.133, 3.322, -14.638], [1.864, 1.468, -14.641], [-4.126, 4.328, -14.625], [-0.894, 6.219, -14.619], [-4.369, 8.474, -13.77], [1.623, 5.63, -13.793], [-1.653, 3.789, -13.756], [-1.051, 10.264, -13.742], [3.186, 2.94, -13.403], [-0.03, 0.987, -13.405], [0.49, 7.623, -13.374], [-2.801, 5.773, -13.348], [4.204, 4.994, -12.893], [0.897, 3.122, -12.901], [-5.113, 5.966, -12.854], [-1.763, 7.835, -12.764], [-3.88, 7.642, -11.692], [-1.176, 2.95, -11.675], [2.139, 4.812, -11.691], [-0.702, 9.665, -11.509], [-2.088, 3.72, -9.213], [-2.079, 11.188, -9.483], [-0.079, 7.693, -9.507], [2.169, 3.882, -9.105], [-4.382, 7.499, -9.032], [2.119, 1.312, -8.479], [-4.337, 4.932, -8.485], [-2.205, 8.784, -8.364], [4.483, 4.945, -8.439], [-0.026, 5.198, -8.464], [2.173, 1.255, -5.757], [-4.346, 5.018, -5.757], [-2.173, 8.782, -5.757], [4.346, 5.018, -5.757], [0.0, 5.018, -5.757], [-4.346, 7.528, -4.877], [-2.173, 3.764, -4.877], [0.0, 7.528, -4.877], [0.0, 0.0, -4.877], [2.173, 3.764, -4.877], [-4.346, 7.528, -2.212], [-2.173, 3.764, -2.212], [0.0, 7.528, -2.212], [0.0, 0.0, -2.212], [2.173, 3.764, -2.212], [2.173, 1.255, -1.332], [-4.346, 5.018, -1.332], [-2.173, 8.782, -1.332], [4.346, 5.018, -1.332], [0.0, 5.018, -1.332], [2.173, 1.255, 1.332], [-4.346, 5.018, 1.332], [-2.173, 8.782, 1.332], [4.346, 5.018, 1.332], [0.0, 5.018, 1.332], [-4.346, 7.528, 2.212], [-2.173, 3.764, 2.212], [0.0, 7.528, 2.212], [0.0, 0.0, 2.212], [2.173, 3.764, 2.212], [-4.346, 7.528, 4.877], [-2.173, 3.764, 4.877], [0.0, 7.528, 4.877], [0.0, 0.0, 4.877], [2.173, 3.764, 4.877], [2.173, 1.255, 5.757], [-4.346, 5.018, 5.757], [-2.173, 8.782, 5.757], [4.346, 5.018, 5.757], [0.0, 5.018, 5.757], [2.147, 1.257, 8.434], [-4.282, 4.978, 8.389], [-2.151, 8.835, 8.393], [4.323, 5.037, 8.412], [-0.042, 5.002, 8.431], [-4.306, 7.507, 9.195], [0.02, 7.558, 9.228], [2.153, 3.773, 9.29], [6.48, 3.78, 9.347], [-2.187, 3.742, 9.419], [-3.989, 7.517, 11.794], [0.054, 7.659, 11.853], [2.083, 3.757, 11.964], [6.444, 3.798, 12.027], [-2.251, 3.706, 12.129], [-6.287, 8.652, 12.471], [-0.086, 5.16, 12.674], [-2.044, 8.804, 12.949], [4.188, 4.952, 13.042], [-4.42, 5.162, 13.059], [0.414, 2.095, 14.481], [-6.308, 8.449, 14.795], [-0.282, 5.819, 14.898], [-3.611, 4.086, 14.946], [-1.733, 8.187, 15.235], [-4.905, 6.263, 15.283], [4.28, 5.546, 15.412], [-4.032, 8.411, 15.698], [-7.194, 6.423, 15.803], [1.924, 5.801, 15.791], [0.986, 3.679, 15.972], [-1.404, 4.002, 15.928], [0.675, 7.824, 16.246], [-2.566, 6.022, 16.246], [3.476, 2.865, 16.316], [0.314, 0.93, 16.407], [-2.7, 9.845, 17.088], [-5.866, 7.911, 17.172], [-3.285, 3.394, 17.223], [-0.077, 5.505, 17.278], [4.793, 4.393, 17.459], [-1.264, 7.477, 17.463], [-4.445, 5.438, 17.503], [1.662, 2.368, 17.711], [-3.54, 7.592, 18.211], [2.382, 4.733, 18.046], [-0.251, 9.495, 18.224], [-0.784, 2.909, 18.104], [3.866, 2.379, 18.873], [1.122, 7.166, 18.839], [0.533, 0.449, 18.875], [-2.198, 5.241, 18.822], [-5.776, 7.727, 19.492], [0.189, 4.92, 19.455], [-2.508, 9.574, 19.438], [-3.064, 3.03, 19.456], [1.352, 2.887, 19.902], [-1.32, 7.538, 19.796], [4.614, 4.766, 19.757], [-4.596, 5.696, 19.824], [-3.817, 8.105, 20.721], [2.153, 5.288, 20.675], [-7.099, 6.229, 20.719], [-1.116, 3.407, 20.687], [3.339, 3.27, 21.057], [0.608, 7.968, 21.06], [0.03, 1.363, 21.064], [-2.645, 6.071, 21.055], [-6.289, 8.601, 21.707], [-0.293, 5.766, 21.692], [-3.013, 10.455, 21.689], [-3.559, 3.878, 21.693], [1.045, 3.428, 22.378], [-1.656, 8.109, 22.347], [4.315, 5.29, 22.33], [-4.921, 6.235, 22.359], [-4.012, 8.429, 22.998], [1.961, 5.613, 22.972], [-7.274, 6.544, 23.0], [-1.303, 3.728, 22.98], [3.505, 2.936, 23.343], [0.789, 7.643, 23.345], [0.242, 1.051, 23.347], [-2.474, 5.759, 23.343], [-5.963, 8.041, 24.234], [0.016, 5.216, 24.227], [-2.706, 9.928, 24.233], [-3.245, 3.332, 24.226], [1.556, 2.547, 24.583], [-1.159, 7.25, 24.581], [4.808, 4.44, 24.574], [-4.419, 5.369, 24.586], [-3.51, 7.56, 25.218], [2.46, 4.741, 25.206], [-0.253, 9.44, 25.22], [-0.798, 2.862, 25.214], [3.82, 2.384, 25.872], [1.106, 7.088, 25.871], [0.562, 0.503, 25.874], [-2.156, 5.208, 25.871], [-5.782, 7.729, 26.528], [0.187, 4.91, 26.524], [-2.525, 9.612, 26.524], [-3.064, 3.026, 26.52], [1.367, 2.869, 26.864], [-1.347, 7.569, 26.868], [4.631, 4.748, 26.86], [-4.604, 5.688, 26.87], [-3.826, 8.108, 27.748], [2.143, 5.292, 27.739], [-7.089, 6.225, 27.746], [-1.118, 3.414, 27.758], [3.321, 3.254, 28.096], [0.606, 7.95, 28.097], [0.059, 1.373, 28.099], [-2.648, 6.068, 28.102], [-6.291, 8.604, 28.773], [-0.296, 5.752, 28.794], [-3.024, 10.481, 28.777], [-3.563, 3.881, 28.774]]}, "structure_relaxed_in_r2scan": {"lattice_angstrom": [[6.519, 3.764, 0.0], [-8.692, 7.528, 0.0], [1.068, -5.067, 44.983]], "species": ["Ni", "Ni", "Ni", "Ni", "Ge", "Ge", "Ge", "Ge", "Ni", "Ni", "Ni", "Ni", "Ni", "Ni", "Ni", "Ni", "Ge", "Ge", "Ge", "Ge", "Ni", "Ni", "Ni", "Ni", "Se", "Se", "Se", "Se", "Cd", "Cd", "Cd", "Cd", "Cd", "Se", "Se", "Se", "Se", "Se", "Cd", "Cd", "Cd", "Cd", "Cd", "Se", "Se", "Se", "Se", "Se", "Cd", "Cd", "Cd", "Cd", "Cd", "Se", "Se", "Se", "Se", "Se", "Cd", "Cd", "Cd", "Cd", "Cd", "Se", "Se", "Se", "Se", "Se", "Cd", "Cd", "Cd", "Cd", "Cd", "Se", "Se", "Se", "Se", "Se", "Cd", "Cd", "Cd", "Cd", "Cd", "Se", "Se", "Se", "Se", "Se", "Cd", "Cd", "Cd", "Cd", "Cd", "Se", "Se", "Se", "Se", "Se", "Se", "Ni", "Ni", "Ni", "Ni", "Ni", "Ni", "Ge", "Ge", "Ge", "Ni", "Ge", "Ni", "Ni", "Ni", "Ni", "Ni", "Ni", "Ni", "Ni", "Ge", "Ge", "Ge", "Ge", "Ni", "Ni", "Ni", "Ni", "Ni", "Ni", "Ni", "Ni", "Ge", "Ge", "Ge", "Ge", "Ni", "Ni", "Ni", "Ni", "Ni", "Ni", "Ni", "Ni", "Ge", "Ge", "Ge", "Ge", "Ni", "Ni", "Ni", "Ni", "Ni", "Ni", "Ni", "Ni", "Ge", "Ge", "Ge", "Ge", "Ni", "Ni", "Ni", "Ni", "Ni", "Ni", "Ni", "Ni", "Ge", "Ge", "Ge", "Ge", "Ni", "Ni", "Ni", "Ni", "Ni", "Ni", "Ni", "Ni", "Ge", "Ge", "Ge", "Ge", "Ni", "Ni", "Ni", "Ni", "Ni", "Ni", "Ni", "Ni", "Ge", "Ge", "Ge", "Ge", "Ni", "Ni", "Ni", "Ni"], "cartesian_positions_angstrom": [[-0.029, 8.53, -15.654], [2.681, 3.828, -15.638], [-3.31, 6.637, -15.646], [-0.59, 1.943, -15.618], [0.295, 4.166, -14.986], [3.574, 6.047, -14.982], [-5.635, 6.941, -14.976], [-2.358, 8.752, -14.921], [5.143, 3.302, -14.631], [1.869, 1.458, -14.634], [-4.132, 4.341, -14.614], [-0.902, 6.25, -14.607], [-4.376, 8.497, -13.773], [1.602, 5.674, -13.799], [-1.67, 3.825, -13.773], [-1.051, 10.27, -13.746], [3.188, 2.938, -13.389], [-0.021, 0.975, -13.395], [0.49, 7.646, -13.351], [-2.798, 5.784, -13.324], [4.212, 5.0, -12.914], [0.889, 3.127, -12.918], [-5.11, 5.995, -12.851], [-1.748, 7.847, -12.72], [-3.878, 7.652, -11.686], [-1.182, 2.953, -11.701], [2.153, 4.782, -11.713], [-0.686, 9.682, -11.486], [-2.102, 3.714, -9.261], [-2.088, 11.169, -9.504], [-0.108, 7.691, -9.526], [2.158, 3.883, -9.132], [-4.418, 7.488, -9.047], [2.097, 1.317, -8.456], [-4.348, 4.918, -8.47], [-2.232, 8.771, -8.338], [4.48, 4.938, -8.425], [-0.04, 5.195, -8.451], [2.173, 1.255, -5.757], [-4.346, 5.018, -5.757], [-2.173, 8.782, -5.757], [4.346, 5.018, -5.757], [0.0, 5.018, -5.757], [-4.346, 7.528, -4.877], [-2.173, 3.764, -4.877], [0.0, 7.528, -4.877], [0.0, 0.0, -4.877], [2.173, 3.764, -4.877], [-4.346, 7.528, -2.212], [-2.173, 3.764, -2.212], [0.0, 7.528, -2.212], [0.0, 0.0, -2.212], [2.173, 3.764, -2.212], [2.173, 1.255, -1.332], [-4.346, 5.018, -1.332], [-2.173, 8.782, -1.332], [4.346, 5.018, -1.332], [0.0, 5.018, -1.332], [2.173, 1.255, 1.332], [-4.346, 5.018, 1.332], [-2.173, 8.782, 1.332], [4.346, 5.018, 1.332], [0.0, 5.018, 1.332], [-4.346, 7.528, 2.212], [-2.173, 3.764, 2.212], [0.0, 7.528, 2.212], [0.0, 0.0, 2.212], [2.173, 3.764, 2.212], [-4.346, 7.528, 4.877], [-2.173, 3.764, 4.877], [0.0, 7.528, 4.877], [0.0, 0.0, 4.877], [2.173, 3.764, 4.877], [2.173, 1.255, 5.757], [-4.346, 5.018, 5.757], [-2.173, 8.782, 5.757], [4.346, 5.018, 5.757], [0.0, 5.018, 5.757], [2.148, 1.252, 8.455], [-4.272, 4.972, 8.403], [-2.148, 8.846, 8.408], [4.32, 5.042, 8.43], [-0.051, 4.999, 8.452], [-4.301, 7.506, 9.185], [0.022, 7.556, 9.22], [2.152, 3.773, 9.288], [6.476, 3.785, 9.361], [-2.186, 3.738, 9.446], [-3.982, 7.502, 11.8], [0.082, 7.653, 11.861], [2.106, 3.751, 11.981], [6.447, 3.803, 12.07], [-2.27, 3.697, 12.204], [-6.28, 8.647, 12.46], [-0.072, 5.146, 12.669], [-2.025, 8.792, 12.943], [4.194, 4.94, 13.1], [-4.425, 5.187, 13.083], [0.446, 2.065, 14.527], [-6.304, 8.432, 14.791], [-0.301, 5.848, 14.875], [-3.598, 4.089, 14.938], [-1.726, 8.175, 15.211], [-4.903, 6.248, 15.283], [4.271, 5.542, 15.492], [-4.006, 8.371, 15.725], [-7.174, 6.373, 15.826], [1.89, 5.851, 15.789], [1.019, 3.692, 15.968], [-1.406, 4.032, 15.91], [0.652, 7.847, 16.253], [-2.571, 6.042, 16.24], [3.495, 2.812, 16.355], [0.34, 0.855, 16.419], [-2.671, 9.789, 17.105], [-5.869, 7.894, 17.172], [-3.278, 3.404, 17.232], [-0.08, 5.508, 17.269], [4.819, 4.337, 17.495], [-1.276, 7.474, 17.492], [-4.44, 5.438, 17.521], [1.656, 2.361, 17.706], [-3.546, 7.575, 18.224], [2.415, 4.746, 18.01], [-0.238, 9.481, 18.236], [-0.799, 2.885, 18.07], [3.836, 2.378, 18.941], [1.118, 7.153, 18.874], [0.546, 0.465, 18.935], [-2.186, 5.24, 18.858], [-5.766, 7.707, 19.485], [0.191, 4.914, 19.427], [-2.514, 9.577, 19.434], [-3.062, 3.025, 19.446], [1.35, 2.89, 19.892], [-1.324, 7.546, 19.816], [4.609, 4.773, 19.777], [-4.591, 5.682, 19.839], [-3.82, 8.119, 20.725], [2.129, 5.313, 20.664], [-7.109, 6.237, 20.724], [-1.126, 3.434, 20.68], [3.311, 3.303, 21.076], [0.597, 7.979, 21.068], [0.018, 1.397, 21.073], [-2.656, 6.087, 21.061], [-6.297, 8.62, 21.654], [-0.306, 5.782, 21.654], [-3.035, 10.49, 21.641], [-3.566, 3.895, 21.659], [1.042, 3.443, 22.418], [-1.663, 8.131, 22.397], [4.305, 5.31, 22.385], [-4.932, 6.256, 22.404], [-4.023, 8.447, 22.978], [1.95, 5.631, 22.952], [-7.284, 6.567, 22.98], [-1.309, 3.741, 22.965], [3.499, 2.945, 23.342], [0.781, 7.649, 23.343], [0.233, 1.064, 23.34], [-2.476, 5.767, 23.338], [-5.959, 8.036, 24.215], [0.02, 5.208, 24.212], [-2.7, 9.92, 24.211], [-3.24, 3.322, 24.213], [1.561, 2.53, 24.582], [-1.153, 7.234, 24.583], [4.818, 4.421, 24.578], [-4.41, 5.352, 24.58], [-3.506, 7.544, 25.159], [2.465, 4.726, 25.148], [-0.245, 9.425, 25.16], [-0.793, 2.849, 25.162], [3.832, 2.364, 25.901], [1.114, 7.073, 25.903], [0.57, 0.484, 25.9], [-2.15, 5.19, 25.899], [-5.769, 7.705, 26.49], [0.195, 4.889, 26.492], [-2.51, 9.586, 26.485], [-3.052, 3.002, 26.491], [1.373, 2.857, 26.842], [-1.338, 7.551, 26.855], [4.64, 4.732, 26.843], [-4.594, 5.673, 26.848], [-3.836, 8.124, 27.726], [2.128, 5.308, 27.718], [-7.1, 6.243, 27.725], [-1.13, 3.434, 27.748], [3.304, 3.278, 28.081], [0.591, 7.978, 28.085], [0.046, 1.397, 28.083], [-2.664, 6.091, 28.091], [-6.297, 8.615, 28.682], [-0.306, 5.775, 28.714], [-3.03, 10.495, 28.686], [-3.572, 3.896, 28.697]]}}], "notes_on_the_results": {"notes": ["in cells 1, 2 and 3 the two interfaces together are rich in the semiconductor's anions, as the search could choose among a face's endings and add atoms; a real contact with fewer to draw on could have another barrier", "at electron barriers under 0.16 eV the Fermi level is inside r²SCAN's own conduction band, whose electrons may hold the barrier up", "the search could add or remove atoms at the chemical potentials given, as if from a reservoir, and the interface energy includes what that gained; had the two crystals been their only source, with pure elements left over, the same cells would give 1.52 J/m², or less if those elements reacted in turn", "the calculated gap is 0.2 to 0.4 eV narrower than the measured one"]}, "run_times": ["structure search with the learned potential PET-MAD, 3 runs (139 to 270 atoms): 1,167 to 2,302 s each on 16 vCPUs (AMD EPYC).", "r²SCAN relaxation in our DFT code (139 atoms): 248 s on 16 vCPUs (AMD EPYC).", "r²SCAN single point in our DFT code (139 atoms): 708 s on 60 vCPUs (AMD EPYC).", "r²SCAN relaxation in our DFT code, 2 runs (198 to 270 atoms): 275 to 446 s each on 60 vCPUs (AMD EPYC, Intel Xeon).", "r²SCAN single point in our DFT code, 2 runs (198 to 270 atoms): 404 to 483 s each on 60 vCPUs (AMD EPYC, Intel Xeon)."]}